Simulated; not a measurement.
{"formula": "Ba3Zn2(BO3)3F", "space_group": "Pnma", "property": "Bader charges", "method": {"name": "r²SCAN, with Bader's analysis of the density", "program": "our DFT code", "known_error": "In our tests on over 100 crystals, our DFT code's and VASP's mean charges of an element differed by 0.01 e in the median, and by about 0.3 e at most, in perchlorates, where our DFT code's match a calculation with all the electrons."}, "notes": ["Sites are numbered by element in the order of the structure's list, and are given only where an element's atoms differ by 0.05 e or more.", "A Bader charge is not an oxidation state: in a salt it's usually smaller, and in an alloy it also counts how the atoms share the space.", "Our own script averages the atoms' charges, and gives any maximum of the density on a bond between two like atoms of a non-metal or metalloid to those atoms.", "The remaining notes are on the crystal's structure and ground state.", "The gap in r²SCAN is typically 20 to 30% too narrow, by our tests."], "values": {"mean_charges_e": {"Ba": 1.66, "Zn": 1.33, "B": 2.4, "O": -1.55, "F": -0.86}, "charges_of_unlike_sites_e": {"O1": -1.61, "O2": -1.53, "O3": -1.55, "O4": -1.57, "O5": -1.54}, "mean_basin_volumes_Å3": {"Ba": 24.1, "Zn": 10.3, "B": 1.6, "O": 15.5, "F": 14.7}}, "structure": {"cell": {"a": 8.126, "b": 17.39, "c": 7.137}, "sites": [["Ba", "4c", 0.1841, 0.25, 0.1371], ["Ba", "8d", 0.039, 0.1215, 0.6537], ["Zn", "8d", 0.0688, 0.5822, 0.909], ["B", "4c", 0.3083, 0.25, 0.5619], ["B", "8d", 0.2507, 0.0392, 0.0977], ["O", "4c", 0.2513, 0.25, 0.742], ["O", "8d", 0.0888, 0.5506, 0.6547], ["O", "8d", 0.1632, 0.0996, 0.0213], ["O", "8d", 0.1638, 0.6828, 0.9625], ["O", "8d", 0.1831, 0.5328, 0.115], ["F", "4c", -0.0054, 0.25, 0.4364]], "relaxed_in": "r²SCAN", "starting_structure": "a calculated one from the Materials Project"}, "ground_state": {"method": "r²SCAN", "program": "our DFT code", "energy_above_hull_meV_per_atom": 10, "magnetic_order": "none"}, "run_times": {"this_property": ["Our DFT code, r²SCAN single point with Bader charges (72 atoms, 48 k-points): 82 s on 16 vCPUs (AMD EPYC)."]}}